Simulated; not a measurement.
{"film": "amorphous InGaZnO₄ of low density (5.24 g/cm³)", "defect": "one added H", "method": "Plane-wave PAW DFT in VASP 6.6.1, with the potentials In_d, Ga_d_GW, Zn, O and H, at 450 eV, in a periodic amorphous cell of about 72 metal atoms, made self-consistent at the one k-point (¼, ¼, ¼). Each run begins with a rough one in PBEsol, which in a charged cell gives a BRMIX warning, as it starts from neutral atoms. Every run is a single point at a structure that r²SCAN relaxed in our DFT code, in a cell that a learned potential had quenched. A defect's structure is a minimum from a search about one site. It needn't be the lowest there, nor its charge the stable one. The cell has one defect for about 100 O, and a uniform background cancels any charge. Its O are matched to the perfect film's by the least movement, which also names any vacant site, and a distance from the defect is from the nearest of that site and its H. r²SCAN and LAK are meta-GGAs, and HSE06 is a screened hybrid. A shift is a core electron's binding energy, as XPS sees it, less its element's mean in the perfect cell. An initial-state shift has no hole, and is that of the depth of r²SCAN's 1s level, for the metals too. A shift with the hole comes from the cost in total energy of taking an electron from one atom's O 1s, In 3d, Ga 2p or Zn 2p shell and out of the cell, while the valence electrons relax, without spin, and the atoms and the other core electrons are held. That cost less the 1s level's depth is set against its mean over eight O, or two atoms of that metal, drawn at random from the perfect cell, and the difference is added to the initial-state shift. A defect's cell is aligned with the perfect one on the levels of the half of the atoms that lie furthest from the defect. The atoms described are any hydroxyl's O, the nearest metal to any H on metal and, where electrons are trapped, the nearby metal or pair of metals whose spheres gain most s electrons in r²SCAN. Beside an H, those must also match the metals that hold the electrons in our DFT code. If that leaves no O or no metal, the most changed one is added, which is that within 4 Å whose 1s level the defect moves most, up or down. In, Ga and Zn count as bonded to O within 2.65, 2.35 and 2.5 Å, and to H within 2.45, 2.2 and 2.25, and H to O within 1.3.", "film's_making": "The film is modelled by 8 cubic, periodic and stoichiometric cells of 168 atoms, with no surface and no hydrogen of their own. A learned potential cooled each from a melt, at 10 K/ps from 1,900 to 700 K, in a swollen box that it then released, which left it less dense, with wider voids. r²SCAN relaxed the cells to zero pressure, though a cube keeps a shear stress of about 1 GPa, and aged them: it put a vacancy (neutral, and +2) or a proton at each O, or a hydride beside each metal atom, relaxed, undid that and relaxed again, and kept any form that was over 0.04 eV lower with no O–O or metal–metal bond. A wider search can still find lower ones. A sputtered or ALD film isn't made so, and its structure may differ.", "known_errors": "An initial-state shift can have the wrong sign beside a defect: in our first 450 or so defects, r²SCAN's hole added 0.4 to 1.0 eV at a hydroxyl, and took 0.3 to 1.0 eV from a metal with trapped electrons, 0.2 ± 0.1 from a hydride's metal and 0.1 ± 0.2 from an O beside a vacancy. Beside a charged defect that was alone, with no free carriers, the shifts would be roughly 0.2 eV higher for each positive charge and lower for each negative one, which can be 100% of them, and that isn't added. The few drawn atoms leave the zero of the shifts with a hole unsure by about 0.04 eV, or 8% of a shift of 0.5 eV. In five defects' cells, a cutoff of 600 eV or four k-points moved r²SCAN's shifts by at most 0.01 eV, or 2% of their mean size. Between gases, such shifts were within about 5% of those of PySCF with all electrons, though each metal had only two or three gases. No larger cell was tried, and no second code has repeated a film.", "lab_check": "Against hydroxyls' measured O 1s shifts in eight crystalline hydroxides and oxyhydroxides, r²SCAN's were 14% (0.16 eV) off on average, mostly too small, which passes our bar of 25%. LAK's and HSE06's were 12% off. In amorphous InGaZnO₄, ZnGa₂O₄ and ZnAl₂O₄, seven separations of O 1s from a metal's line, less the same in that metal's own oxide, were 92% (0.23 eV) off in r²SCAN, which misses that bar, though the sources themselves scatter by 0.1 to 0.3 eV. The shifts of metal–metal bonds in GaSe and InSe had the right sign and were 33% too small, but are too few for a test. No shift at a vacancy or a hydride was checked.", "series": "XPS shifts: added H atoms in amorphous InGaZnO₄ of low density (5.24 g/cm³)", "cell": {"name": "cell 1, site 125", "atoms_with_no_defect": "In24 Ga24 Zn24 O96", "side_Å": 13.43, "film's_density_g/cm³": 5.24}, "charge": "+1", "hydrogen_is": "a hydroxyl", "atoms_within_4_Å_of_the_defect_or_described_below,_by_their_numbers_in_this_cell,_xyz_in_Å": "H 168: 0.00 0.00 0.00; O 155: -0.61 -0.12 0.75; O 125: 1.20 -0.12 -2.03; Zn 50: -0.47 1.81 1.81; In 11: -0.02 -2.04 1.68; In 6: -2.72 0.36 0.11; O 157: 1.04 -2.66 -0.01; O 83: 0.58 2.77 0.55; Zn 62: -0.56 -0.32 -2.81; O 108: -2.19 -0.20 -1.89; Zn 56: 1.77 -1.94 -1.61; O 89: -2.42 1.98 1.41; Ga 44: 2.14 1.29 -2.73; O 115: 0.86 -1.35 3.39; Ga 27: 2.29 2.99 0.07; O 92: 0.41 1.45 3.54; O 160: 2.92 2.17 -1.37", "atoms": [{"line": "O 1s of atom 155", "is": "a hydroxyl's O", "neighbours_(and_how_many_O_each_metal_has)": "Zn at 2.20 Å (4 O), In at 2.21 Å (5 O), In at 2.26 Å (5 O); H at 0.975 Å", "from_the_defect_Å": 0.97, "in_the_perfect_film": "Zn at 1.95 Å (4 O), In at 2.05 Å (5 O), In at 2.07 Å (5 O)", "moved_from_there_Å": 0.25, "initial-state_shift_in_r²SCAN_eV": 1.42, "of_which_the_change_from_the_perfect_film_eV": 1.88, "shift_with_the_hole_eV": {"r²SCAN": 2.06, "LAK": 2.19, "HSE06": 2.1}}, {"line": "Zn 2p of atom 50", "is": "the most changed metal within 4 Å", "neighbours": "O at 1.90, 1.98, 1.99 and 2.20 Å; nearest metal Zn at 3.06 Å", "from_the_defect_Å": 2.6, "in_the_perfect_film": "O at 1.91, 1.95, 2.04 and 2.09 Å; nearest metal In at 3.04 Å", "moved_from_there_Å": 0.29, "initial-state_shift_in_r²SCAN_eV": 0.24, "of_which_the_change_from_the_perfect_film_eV": 0.54, "shift_with_the_hole_eV": {"r²SCAN": 0.33, "LAK": 0.37, "HSE06": 0.32}}], "other_atoms_within_4_Å": {"columns": "the atom (and its neighbours), its distance from the defect in Å, its initial-state shift in r²SCAN, and the change in that from the perfect film, in eV", "rows": ["O 125 (GaZn2) 2.36 0.33 0.29", "In 11 (5 O) 2.64 -0.05 0.45", "In 6 (5 O) 2.74 0.58 0.52", "O 157 (InGaZn) 2.85 -0.41 0.15", "O 83 (GaZn2) 2.88 -0.24 0.12", "Zn 62 (3 O) 2.89 0.85 0.19", "O 108 (InGaZn) 2.90 0.71 0.34", "Zn 56 (4 O) 3.08 -0.34 0.10", "O 89 (In2Zn2) 3.43 0.43 0.47", "Ga 44 (4 O) 3.70 0.30 0.11", "O 115 (InGaZn) 3.74 -0.35 0.26", "Ga 27 (4 O) 3.77 -0.12 0.05", "O 92 (GaZn3) 3.85 0.45 0.18", "O 160 (Ga2Zn) 3.88 0.07 0.01"]}, "initial-state_shifts_in_r²SCAN_of_the_cell's_95_O_other_than_a_hydroxyl's": {"mean_change_from_the_perfect_film_of_the_8_within_4_Å_eV": 0.23, "greatest_eV": {"here": 0.74, "at_the_same_sites_in_the_perfect_film": 0.74}, "number_over_+0.8_eV": {"here": 0, "at_the_same_sites_in_the_perfect_film": 0}}, "rough_addition_to_the_shifts_beside_the_defect_if_it_were_alone,_with_no_background_or_free_carriers,_as_a_point_charge_in_the_film's_calculated_static_permittivity_eV": 0.25, "mean_seconds_for_one_hole_on_16_vCPUs,_with_the_last_two_starting_from_r²SCAN's_orbitals": {"the start in PBEsol": 322, "r²SCAN": 659, "LAK": 723, "HSE06": 3305}, "run_times": ["r²SCAN ground state, with core levels and field gradients, in VASP, 2 runs (168 to 169 atoms): 788 to 1,159 s each on 16 vCPUs (AMD EPYC).", "single points with a core hole in r²SCAN, then LAK, then HSE06, in VASP, 2 runs (169 atoms): 3,939 to 6,082 s each on 16 vCPUs (AMD EPYC, Intel Xeon).", "LAK ground state, with core levels and field gradients, in VASP (169 atoms): 788 s on 16 vCPUs (AMD EPYC).", "HSE06 ground state, with core levels and field gradients, in VASP (169 atoms): 4,543 s on 16 vCPUs (Intel Xeon)."]}